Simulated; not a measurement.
{"formula": "Cu5AlP", "space_group": "P4/mmm", "property": "orbital make-up of the electronic states", "method": {"name": "r²SCAN, with Löwdin's projections of the states", "program": "our DFT code", "known_error": "In our tests on 61 crystals, our DFT code and VASP agreed within 0.05 eV on a centre and 1 point on a share nine times in ten, but another choice of orbitals often changes a share by 10 to 60% of itself, and typically moves a centre by 0.1 eV, or by 0.3 for an early metal's d and 0.7 for a metal's p."}, "notes": ["Our DFT code projects the states on free atoms' orbitals, made orthogonal by Löwdin's method, and our own script averages over energy, so counts and shares are approximate.", "A shell's centre is the mean energy of the middle 80% of its filled states, over all its element's atoms, and its marks are the means around their 10% and 90% points. Its count includes its share of the bonds, so a formally empty shell has one too.", "Energies are from the Fermi level, and states are counted down to −12 eV, or −17 for Al 3p and P 3p. A shell may have gaps between its marks, so its centre is a mean and needn't be a level. Weight in a distant band can pull a mark far out, and the centre too.", "Densities of states are of both spins, and are converged to about 5%, except beside narrow peaks and in dips. Those at the Fermi level are averaged over about 0.1 eV, so beside a steep edge they take in its tail.", "The rest of the states lies in shells that aren't named, such as most elements' outer s, or in no orbital, as between the atoms. Most metals' empty p shells aren't projected on, so their neighbours' counts and shares take in part of that weight."], "structure": {"cell": {"a": 3.786, "c": 6.206}, "sites": [["Cu", "1a", 0, 0, 0], ["Cu", "4i", 0, 0.5, 0.2806], ["Al", "1c", 0.5, 0.5, 0], ["P", "1b", 0, 0, 0.5]], "relaxed_in": "r²SCAN", "starting_structure": "a calculated one from the Alexandria database"}, "values": {"filled_shells": {"Cu 3d": {"electrons_per_atom": 9.7, "centre_eV": -3.56, "lower_mark_eV": -5.0, "upper_mark_eV": -2.4}, "Al 3p": {"electrons_per_atom": 2.9, "centre_eV": -3.77, "lower_mark_eV": -7.4, "upper_mark_eV": -0.6}, "P 3p": {"electrons_per_atom": 4.3, "centre_eV": -4.87, "lower_mark_eV": -7.4, "upper_mark_eV": -0.8}}, "states_at_the_fermi_level_per_eV_per_atom": 0.28, "mean_states_per_eV_per_atom_in_ranges_from_the_fermi_level": {"−1.5 to 0 eV": 0.39, "−0.3 to 0 eV": 0.32, "0 to 0.3 eV": 0.26, "0 to 1.5 eV": 0.21}, "shares_at_the_fermi_level_percent": {"Cu 3d": 31, "P 3p": 23, "Al 3p": 22, "the rest": 24}, "states_at_the_fermi_level_per_eV_per_atom_of_its_element": {"Cu 3d": 0.12, "Al 3p": 0.44, "P 3p": 0.46}}, "ground_state": {"method": "r²SCAN", "program": "our DFT code", "energy_above_hull_meV_per_atom": 94, "magnetic_order": "none"}, "notes_on_the_results": {"notes": ["Within 1.5 eV of the Fermi level the density of states, per eV and atom and averaged over about 0.1 eV, is highest (0.44) at −0.95 eV. Within 1.5 eV of the Fermi level it is lowest (0.18) at +1.10 eV."]}, "run_times": {"this_property": ["Our DFT code, r²SCAN single point with density of states (7 atoms, 486 k-points, 3,179-point k-mesh for the density of states): 27 s on 4 vCPUs (AMD EPYC)."]}}